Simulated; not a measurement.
{"material": "Ta₅B₆ on N-terminated diamond(001)", "family": "contacts to diamond", "design": {"semiconductor": "diamond", "face": "(001)", "contact": "Ta5B6", "termination": "N"}, "name": "Ta₅B₆ on N-terminated diamond(001)", "semiconductor": "diamond", "semiconductor_face": "(001)", "contact": "Ta5B6", "contact_structure": "relaxed from COD 1511648", "contact_space_group": "Cmmm", "spin": "none, so any magnetic order is left out", "terminating_element": "N", "segregated_element": null, "method": "Periodic cells of alternating semiconductor and contact, each with two interfaces and its own orientation of the contact, which takes the strain. The learned potential PET-MAD chose each cell's endings and arrangement. Our DFT code then relaxed all but the semiconductor's middle in r²SCAN (PAW, 480 eV). A barrier joins r²SCAN's Fermi level to the bulk's HSE06 band edges through the electrostatic potential in that middle, with spin–orbit coupling in the valence edge. It and the interface energy are means of the cell's two interfaces. The interface energy is against the bulk semiconductor and the strained contact, whose strain energy is the learned potential's, at the chemical potentials given, which are in the middle of any range that is left free, and against the pure element for any added atoms. That with no reservoir has each cell at the potentials that favour it least, of those that the two crystals allow. A relaxation has settled once its forces are under 0.12 eV/Å and the next step promises under 0.03 eV, or once they are under 0.35 eV/Å and two steps have gained under 0.03 eV.", "check_against_measurements": {"summary": "This method failed its comparison with measurements on such contacts. Against published hole barriers of 38 contacts on bare or terminated diamond, it was 0.62 eV off (root mean square), and 0.31 eV too high on average. The difference between two contacts or terminations was 0.66 eV off, which ties with the 0.67 eV of predicting none. Compounds and interface energies are unchecked. That comparison came before terminated faces were made to keep their order, and a rerun of most of those cases was no better. The calculated gap is 5.30 eV, against a measured 5.47 (as quoted by Baumann and Nemanich, Journal of Applied Physics 83, 2072, 1998). So these values are this method's, and aren't known to be a real contact's.", "properties": {}}, "notes": ["with one cell, the barrier is that of the arrangement found, and another search could give a different one", "every interface is clean and at 0 K; the search lets the outer 3 to 4 Å of each crystal mix, which for a reactive metal can take up most or all of the contact, as that may be only 11 Å thick", "the search is short and can miss the lowest arrangement, and the barriers have no image lowering or band bending", "the k-mesh is shifted to leave out the zone's centre, so states at a band's very edge aren't sampled; a negative barrier means that the Fermi level lies in the band, and its size is rough", "VASP supplied the band edges' small steps from the k-mesh to the true extrema, and the spin–orbit shift", "each face has one terminating atom for each of its outer atoms, and the search favoured arrangements that keep that layer on it under the contact"], "electron_barrier_eV": 3.7, "hole_barrier_eV": 1.6, "hse06_band_gap_eV": 5.3, "interface_energy_J_per_m2": 3.12, "interface_energy_with_no_reservoir_J_per_m2": 3.36, "values_are": "means over the cells", "cells_without_a_result": 0, "barrier_standard_error_eV": 0.32, "barrier_standard_error_is": "from the difference between a cell's two interfaces", "chemical_potentials_against_the_elements_eV": {"C": 0.0, "Ta": -0.93, "B": -0.78}, "cells": [{"contact_face": "(010)", "contact_strains_percent": [1.3, -3.1], "area_angstrom2": 50.7, "formula": "C176B40N16Ta35", "electron_barrier_eV": 3.7, "hole_barrier_eV": 1.6, "interface_energy_J_per_m2": 3.12, "rough_electron_barriers_at_the_semiconductors_upper_and_lower_faces_from_the_field_in_its_middle_eV": [3.37, 4.02], "k_mesh": [4, 4, 1], "largest_force_eV_per_angstrom": 0.15, "relaxation_settled": true, "thickest_mixed_layer_angstrom": 0.0, "contact_atoms": 75, "contact_atoms_over_3.6_angstrom_from_the_semiconductors": 62, "structure_from_the_learned_potential": {"lattice_angstrom": [[5.035, 5.035, 0.0], [-5.035, 5.035, 0.0], [0.346, -1.931, 38.115]], "species": ["Ta", "Ta", "Ta", "Ta", "Ta", "B", "B", "B", "B", "B", "B", "B", "B", "B", "B", "Ta", "Ta", "Ta", "Ta", "Ta", "N", "N", "N", "N", "N", "N", "N", "N", "C", "C", "C", "C", "C", "C", "C", "C", "C", "C", "C", "C", "C", "C", "C", "C", "C", "C", "C", "C", "C", "C", "C", "C", "C", "C", "C", "C", "C", "C", "C", "C", "C", "C", "C", "C", "C", "C", "C", "C", "C", "C", "C", "C", "C", "C", "C", "C", "C", "C", "C", "C", "C", "C", "C", "C", "C", "C", "C", "C", "C", "C", "C", "C", "C", "C", "C", "C", "C", "C", "C", "C", "C", "C", "C", "C", "C", "C", "C", "C", "C", "C", "C", "C", "C", "C", "C", "C", "C", "C", "C", "C", "C", "C", "C", "C", "C", "C", "C", "C", "C", "C", "C", "C", "C", "C", "C", "C", "C", "C", "C", "C", "C", "C", "C", "C", "C", "C", "C", "C", "C", "C", "C", "C", "C", "C", "C", "C", "C", "C", "C", "C", "C", "C", "C", "C", "C", "C", "C", "C", "C", "C", "C", "C", "C", "C", "C", "C", "C", "C", "C", "C", "C", "C", "C", "C", "C", "C", "C", "C", "C", "C", "C", "C", "C", "C", "C", "C", "C", "C", "C", "C", "C", "C", "C", "C", "N", "N", "N", "N", "N", "N", "N", "N", "Ta", "Ta", "Ta", "Ta", "Ta", "B", "B", "B", "B", "B", "B", "B", "B", "B", "B", "Ta", "Ta", "Ta", "Ta", "Ta", "Ta", "Ta", "Ta", "Ta", "Ta", "B", "B", "B", "B", "B", "B", "B", "B", "B", "B", "Ta", "Ta", "Ta", "Ta", "Ta", "Ta", "Ta", "Ta", "Ta", "Ta", "B", "B", "B", "B", "B", "B", "B", "B", "B", "B"], "cartesian_positions_angstrom": [[-0.509, 3.524, -15.177], [2.517, 2.516, -15.18], [0.508, 6.541, -15.176], [-3.528, 4.536, -15.174], [3.525, 5.531, -15.175], [2.516, 7.551, -14.264], [0.501, 1.512, -14.25], [-0.506, 8.557, -14.252], [-1.538, 5.55, -14.231], [1.534, 4.519, -14.232], [5.035, 5.034, -13.45], [1.053, 3.014, -13.426], [-1.052, 7.053, -13.427], [-2.056, 4.054, -13.391], [2.055, 6.012, -13.39], [-0.003, 5.034, -12.404], [-0.963, 2.176, -12.375], [0.958, 7.89, -12.372], [-3.176, 6.082, -12.273], [3.174, 3.988, -12.276], [-0.147, 3.697, -11.063], [0.146, 6.37, -11.062], [-0.166, 8.814, -11.045], [0.168, 1.258, -11.046], [-2.515, 2.521, -10.744], [2.521, 2.521, -10.649], [-2.481, 5.095, -10.593], [2.484, 4.981, -10.595], [-2.511, 3.788, -9.845], [2.518, 6.287, -9.848], [2.482, 3.754, -9.762], [-2.469, 6.323, -9.766], [-0.014, 3.37, -9.728], [0.025, 6.702, -9.727], [-0.048, 8.453, -9.72], [0.06, 1.631, -9.721], [1.257, 8.79, -8.926], [-1.249, 1.288, -8.928], [1.282, 6.352, -8.909], [-1.271, 3.727, -8.91], [1.24, 3.738, -8.895], [-1.234, 6.342, -8.892], [1.288, 1.32, -8.874], [-1.272, 8.765, -8.872], [-3.778, 5.047, -8.044], [3.792, 5.034, -8.044], [1.237, 5.046, -8.049], [-1.22, 5.032, -8.048], [-1.291, 2.511, -7.979], [1.299, 7.567, -7.98], [1.291, 2.528, -7.949], [-1.282, 7.555, -7.949], [-2.499, 5.032, -7.144], [2.518, 5.038, -7.143], [0.009, 5.036, -7.127], [5.041, 5.033, -7.14], [0.0, 2.516, -7.1], [0.009, 7.566, -7.1], [-2.515, 2.522, -7.088], [2.522, 2.52, -7.069], [-0.001, 3.78, -6.224], [0.005, 1.251, -6.231], [-2.506, 3.786, -6.224], [0.001, 6.297, -6.23], [0.007, 8.823, -6.221], [2.52, 3.788, -6.216], [-2.517, 6.285, -6.222], [2.52, 6.288, -6.227], [3.784, 6.288, -5.339], [-3.767, 3.781, -5.337], [3.781, 3.786, -5.331], [1.259, 3.783, -5.333], [-1.258, 6.288, -5.34], [-1.256, 3.786, -5.333], [1.26, 6.29, -5.343], [-3.773, 6.282, -5.334], [-1.259, 2.518, -4.451], [1.26, 7.55, -4.45], [1.259, 2.516, -4.45], [-1.26, 7.55, -4.45], [-1.257, 5.039, -4.444], [3.778, 5.04, -4.442], [1.256, 5.04, -4.447], [-3.777, 5.031, -4.442], [0.0, 0.0, -3.561], [0.0, 2.518, -3.561], [-2.518, 2.518, -3.561], [-2.518, 5.036, -3.561], [2.518, 2.518, -3.561], [2.518, 5.036, -3.561], [0.0, 5.036, -3.561], [0.0, 7.553, -3.561], [0.0, 1.259, -2.67], [0.0, 3.777, -2.67], [-2.518, 3.777, -2.67], [-2.518, 6.294, -2.67], [2.518, 3.777, -2.67], [2.518, 6.294, -2.67], [0.0, 6.294, -2.67], [0.0, 8.812, -2.67], [-3.777, 3.777, -1.78], [1.259, 1.259, -1.78], [3.777, 6.294, -1.78], [-1.259, 3.777, -1.78], [-1.259, 6.294, -1.78], [3.777, 3.777, -1.78], [1.259, 3.777, -1.78], [1.259, 6.294, -1.78], [-3.777, 5.036, -0.89], [1.259, 2.518, -0.89], [-1.259, 2.518, -0.89], [-1.259, 5.036, -0.89], [-1.259, 7.553, -0.89], [3.777, 5.036, -0.89], [1.259, 5.036, -0.89], [1.259, 7.553, -0.89], [-2.518, 2.518, 0.0], [-2.518, 5.036, 0.0], [0.0, 0.0, 0.0], [0.0, 2.518, 0.0], [0.0, 5.036, 0.0], [0.0, 7.553, 0.0], [2.518, 2.518, 0.0], [2.518, 5.036, 0.0], [-2.518, 3.777, 0.89], [-2.518, 6.294, 0.89], [0.0, 1.259, 0.89], [0.0, 3.777, 0.89], [0.0, 6.294, 0.89], [0.0, 8.812, 0.89], [2.518, 3.777, 0.89], [2.518, 6.294, 0.89], [3.777, 6.294, 1.78], [-1.259, 3.777, 1.78], [-3.777, 3.777, 1.78], [1.259, 1.259, 1.78], [1.259, 3.777, 1.78], [1.259, 6.294, 1.78], [-1.259, 6.294, 1.78], [3.777, 3.777, 1.78], [-1.259, 2.518, 2.67], [-1.259, 5.036, 2.67], [-3.777, 5.036, 2.67], [1.259, 2.518, 2.67], [1.259, 5.036, 2.67], [1.259, 7.553, 2.67], [-1.259, 7.553, 2.67], [3.777, 5.036, 2.67], [0.0, 0.0, 3.561], [0.0, 2.518, 3.561], [-2.518, 2.518, 3.561], [-2.518, 5.036, 3.561], [2.518, 2.518, 3.561], [2.518, 5.036, 3.561], [0.0, 5.036, 3.561], [0.0, 7.553, 3.561], [0.001, 1.26, 4.446], [-0.008, 6.294, 4.45], [-0.003, 3.776, 4.449], [-2.518, 3.775, 4.45], [-0.004, 8.812, 4.451], [2.516, 6.295, 4.445], [-2.52, 6.294, 4.446], [2.517, 3.777, 4.448], [1.258, 6.294, 5.332], [-3.78, 3.785, 5.339], [-1.26, 3.776, 5.343], [1.257, 1.261, 5.337], [1.259, 3.778, 5.338], [-1.257, 1.259, 5.337], [-1.269, 6.291, 5.341], [3.773, 3.776, 5.346], [1.254, 7.557, 6.215], [1.271, 5.04, 6.222], [-1.255, 5.031, 6.228], [-3.778, 5.046, 6.236], [1.254, 2.516, 6.23], [-1.257, 2.516, 6.228], [-1.271, 7.546, 6.23], [3.787, 5.041, 6.231], [0.014, 5.033, 7.105], [-2.523, 2.52, 7.107], [-0.009, 7.549, 7.105], [2.535, 5.043, 7.113], [-2.525, 5.032, 7.125], [2.5, 2.515, 7.127], [0.004, 2.52, 7.131], [-5.029, 5.046, 7.139], [-0.001, 6.285, 7.973], [2.524, 6.312, 7.993], [0.014, 3.785, 7.998], [-2.526, 3.767, 8.002], [2.517, 3.785, 7.999], [-0.005, 8.804, 7.999], [-2.526, 6.284, 8.02], [0.004, 1.279, 8.053], [1.258, 6.28, 8.856], [-1.244, 3.824, 8.873], [3.772, 3.786, 8.872], [-1.253, 6.287, 8.885], [-1.275, 1.298, 8.928], [1.285, 3.796, 8.928], [1.229, 8.761, 8.934], [-3.767, 6.273, 8.974], [-1.205, 7.562, 9.669], [3.744, 5.065, 9.691], [-1.296, 5.039, 9.696], [1.261, 5.068, 9.714], [1.248, 7.455, 9.732], [-1.225, 2.678, 9.786], [1.335, 2.513, 9.796], [-3.838, 4.94, 9.83], [-2.535, 4.178, 11.385], [0.245, 3.013, 11.5], [1.329, 6.153, 11.507], [4.466, 5.096, 11.57], [-1.73, 7.197, 11.571], [2.356, 4.102, 12.424], [-1.688, 2.042, 12.437], [0.34, 8.152, 12.442], [-0.647, 5.129, 12.446], [-3.676, 6.145, 12.464], [2.854, 5.604, 13.374], [-0.162, 6.638, 13.388], [-4.15, 4.608, 13.398], [-1.173, 3.598, 13.415], [1.837, 2.607, 13.419], [0.84, 4.608, 14.146], [1.861, 7.636, 14.152], [-1.166, 8.644, 14.154], [-2.167, 5.612, 14.157], [-0.166, 1.587, 14.159], [1.856, 2.598, 15.989], [2.858, 5.62, 15.988], [-0.155, 6.628, 15.986], [-1.167, 3.605, 15.99], [-4.186, 4.614, 15.991], [-2.172, 5.62, 16.731], [-1.166, 8.64, 16.733], [0.847, 4.612, 16.732], [-0.16, 1.591, 16.734], [1.855, 7.633, 16.731], [-1.669, 7.13, 17.776], [4.372, 5.116, 17.776], [1.351, 6.123, 17.777], [0.344, 3.102, 17.778], [-2.677, 4.109, 17.777], [-3.683, 6.124, 18.521], [2.359, 4.11, 18.522], [-0.662, 5.117, 18.522], [-1.671, 2.095, 18.522], [0.345, 8.138, 18.522], [-1.669, 7.132, 20.339], [4.374, 5.12, 20.342], [1.352, 6.122, 20.342], [0.345, 3.103, 20.338], [-2.677, 4.11, 20.339], [-3.683, 6.126, 21.07], [2.361, 4.108, 21.072], [-0.664, 5.116, 21.071], [-1.672, 2.098, 21.072], [0.344, 8.139, 21.073], [1.859, 2.6, 22.05], [2.862, 5.62, 22.052], [-0.159, 6.625, 22.046], [-1.169, 3.604, 22.05], [-4.187, 4.615, 22.046]]}, "structure_relaxed_in_r2scan": {"lattice_angstrom": [[5.035, 5.035, 0.0], [-5.035, 5.035, 0.0], [0.389, -1.918, 38.186]], "species": ["Ta", "Ta", "Ta", "Ta", "Ta", "B", "B", "B", "B", "B", "B", "B", "B", "B", "B", "Ta", "Ta", "Ta", "Ta", "Ta", "N", "N", "N", "N", "N", "N", "N", "N", "C", "C", "C", "C", "C", "C", "C", "C", "C", "C", "C", "C", "C", "C", "C", "C", "C", "C", "C", "C", "C", "C", "C", "C", "C", "C", "C", "C", "C", "C", "C", "C", "C", "C", "C", "C", "C", "C", "C", "C", "C", "C", "C", "C", "C", "C", "C", "C", "C", "C", "C", "C", "C", "C", "C", "C", "C", "C", "C", "C", "C", "C", "C", "C", "C", "C", "C", "C", "C", "C", "C", "C", "C", "C", "C", "C", "C", "C", "C", "C", "C", "C", "C", "C", "C", "C", "C", "C", "C", "C", "C", "C", "C", "C", "C", "C", "C", "C", "C", "C", "C", "C", "C", "C", "C", "C", "C", "C", "C", "C", "C", "C", "C", "C", "C", "C", "C", "C", "C", "C", "C", "C", "C", "C", "C", "C", "C", "C", "C", "C", "C", "C", "C", "C", "C", "C", "C", "C", "C", "C", "C", "C", "C", "C", "C", "C", "C", "C", "C", "C", "C", "C", "C", "C", "C", "C", "C", "C", "C", "C", "C", "C", "C", "C", "C", "C", "C", "C", "C", "C", "C", "C", "C", "C", "C", "C", "N", "N", "N", "N", "N", "N", "N", "N", "Ta", "Ta", "Ta", "Ta", "Ta", "B", "B", "B", "B", "B", "B", "B", "B", "B", "B", "Ta", "Ta", "Ta", "Ta", "Ta", "Ta", "Ta", "Ta", "Ta", "Ta", "B", "B", "B", "B", "B", "B", "B", "B", "B", "B", "Ta", "Ta", "Ta", "Ta", "Ta", "Ta", "Ta", "Ta", "Ta", "Ta", "B", "B", "B", "B", "B", "B", "B", "B", "B", "B"], "cartesian_positions_angstrom": [[-0.514, 3.527, -15.198], [2.513, 2.519, -15.223], [0.518, 6.539, -15.2], [-3.537, 4.534, -15.212], [3.532, 5.535, -15.213], [2.517, 7.554, -14.274], [0.517, 1.506, -14.281], [-0.521, 8.561, -14.284], [-1.535, 5.552, -14.215], [1.534, 4.517, -14.213], [5.034, 5.033, -13.454], [1.049, 2.992, -13.448], [-1.049, 7.076, -13.45], [-2.082, 4.058, -13.403], [2.08, 6.013, -13.402], [-0.001, 5.035, -12.383], [-0.964, 2.177, -12.406], [0.96, 7.892, -12.408], [-3.188, 6.07, -12.297], [3.185, 3.998, -12.298], [-0.14, 3.67, -11.083], [0.136, 6.396, -11.083], [-0.123, 8.829, -11.066], [0.121, 1.241, -11.067], [-2.518, 2.517, -10.764], [2.518, 2.517, -10.652], [-2.484, 5.103, -10.609], [2.48, 4.966, -10.609], [-2.516, 3.785, -9.853], [2.514, 6.283, -9.853], [2.472, 3.746, -9.765], [-2.473, 6.324, -9.767], [-0.022, 3.335, -9.733], [0.02, 6.736, -9.735], [-0.053, 8.413, -9.725], [0.051, 1.66, -9.726], [1.253, 8.783, -8.936], [-1.253, 1.286, -8.937], [1.269, 6.346, -8.917], [-1.272, 3.724, -8.915], [1.235, 3.732, -8.894], [-1.236, 6.338, -8.897], [1.279, 1.307, -8.884], [-1.28, 8.764, -8.88], [-3.791, 5.038, -8.059], [3.791, 5.034, -8.057], [1.232, 5.041, -8.054], [-1.234, 5.031, -8.056], [-1.298, 2.506, -7.982], [1.3, 7.562, -7.981], [1.288, 2.518, -7.952], [-1.286, 7.55, -7.952], [-2.517, 5.033, -7.152], [2.516, 5.037, -7.151], [-0.002, 5.033, -7.14], [5.036, 5.034, -7.145], [-0.005, 2.514, -7.107], [0.007, 7.556, -7.107], [-2.517, 2.517, -7.089], [2.518, 2.518, -7.072], [-0.001, 3.779, -6.233], [-0.004, 1.252, -6.234], [-2.513, 3.784, -6.231], [0.001, 6.289, -6.234], [0.004, 8.817, -6.233], [2.519, 3.787, -6.224], [-2.52, 6.284, -6.225], [2.513, 6.286, -6.23], [3.775, 6.287, -5.342], [-3.774, 3.782, -5.342], [3.779, 3.786, -5.34], [1.259, 3.782, -5.34], [-1.259, 6.288, -5.34], [-1.258, 3.784, -5.34], [1.257, 6.285, -5.339], [-3.78, 6.285, -5.339], [-1.259, 2.518, -4.454], [1.259, 7.552, -4.454], [1.258, 2.516, -4.453], [-1.258, 7.553, -4.453], [-1.255, 5.036, -4.448], [3.777, 5.036, -4.447], [1.256, 5.033, -4.447], [-3.778, 5.033, -4.447], [0.0, 0.0, -3.561], [0.0, 2.518, -3.561], [-2.518, 2.518, -3.561], [-2.518, 5.036, -3.561], [2.518, 2.518, -3.561], [2.518, 5.036, -3.561], [0.0, 5.036, -3.561], [0.0, 7.553, -3.561], [0.0, 1.259, -2.67], [0.0, 3.777, -2.67], [-2.518, 3.777, -2.67], [-2.518, 6.294, -2.67], [2.518, 3.777, -2.67], [2.518, 6.294, -2.67], [0.0, 6.294, -2.67], [0.0, 8.812, -2.67], [-3.777, 3.777, -1.78], [1.259, 1.259, -1.78], [3.777, 6.294, -1.78], [-1.259, 3.777, -1.78], [-1.259, 6.294, -1.78], [3.777, 3.777, -1.78], [1.259, 3.777, -1.78], [1.259, 6.294, -1.78], [-3.777, 5.036, -0.89], [1.259, 2.518, -0.89], [-1.259, 2.518, -0.89], [-1.259, 5.036, -0.89], [-1.259, 7.553, -0.89], [3.777, 5.036, -0.89], [1.259, 5.036, -0.89], [1.259, 7.553, -0.89], [-2.518, 2.518, 0.0], [-2.518, 5.036, 0.0], [0.0, 0.0, 0.0], [0.0, 2.518, 0.0], [0.0, 5.036, 0.0], [0.0, 7.553, 0.0], [2.518, 2.518, 0.0], [2.518, 5.036, 0.0], [-2.518, 3.777, 0.89], [-2.518, 6.294, 0.89], [0.0, 1.259, 0.89], [0.0, 3.777, 0.89], [0.0, 6.294, 0.89], [0.0, 8.812, 0.89], [2.518, 3.777, 0.89], [2.518, 6.294, 0.89], [3.777, 6.294, 1.78], [-1.259, 3.777, 1.78], [-3.777, 3.777, 1.78], [1.259, 1.259, 1.78], [1.259, 3.777, 1.78], [1.259, 6.294, 1.78], [-1.259, 6.294, 1.78], [3.777, 3.777, 1.78], [-1.259, 2.518, 2.67], [-1.259, 5.036, 2.67], [-3.777, 5.036, 2.67], [1.259, 2.518, 2.67], [1.259, 5.036, 2.67], [1.259, 7.553, 2.67], [-1.259, 7.553, 2.67], [3.777, 5.036, 2.67], [0.0, 0.0, 3.561], [0.0, 2.518, 3.561], [-2.518, 2.518, 3.561], [-2.518, 5.036, 3.561], [2.518, 2.518, 3.561], [2.518, 5.036, 3.561], [0.0, 5.036, 3.561], [0.0, 7.553, 3.561], [0.0, 1.26, 4.451], [-0.003, 6.294, 4.448], [0.002, 3.777, 4.451], [-2.519, 3.776, 4.451], [-0.002, 8.81, 4.448], [2.518, 6.295, 4.45], [-2.517, 6.294, 4.45], [2.519, 3.777, 4.448], [1.257, 6.297, 5.334], [-3.781, 3.778, 5.34], [-1.259, 3.776, 5.341], [1.259, 1.261, 5.343], [1.262, 3.78, 5.34], [-1.257, 1.259, 5.344], [-1.262, 6.292, 5.344], [3.777, 3.776, 5.341], [1.253, 7.554, 6.223], [1.27, 5.042, 6.22], [-1.256, 5.03, 6.231], [-3.777, 5.038, 6.233], [1.26, 2.52, 6.23], [-1.259, 2.518, 6.233], [-1.264, 7.551, 6.229], [3.784, 5.035, 6.232], [0.014, 5.035, 7.109], [-2.526, 2.522, 7.119], [-0.008, 7.548, 7.116], [2.53, 5.041, 7.119], [-2.525, 5.032, 7.129], [2.51, 2.515, 7.127], [0.009, 2.522, 7.132], [-5.028, 5.037, 7.137], [-0.003, 6.284, 7.986], [2.524, 6.306, 7.996], [0.018, 3.788, 7.999], [-2.526, 3.77, 8.012], [2.52, 3.782, 8.001], [0.001, 8.803, 8.011], [-2.526, 6.285, 8.023], [0.005, 1.266, 8.04], [1.256, 6.277, 8.87], [-1.244, 3.808, 8.883], [3.772, 3.789, 8.893], [-1.253, 6.282, 8.901], [-1.27, 1.299, 8.928], [1.285, 3.786, 8.922], [1.236, 8.763, 8.944], [-3.77, 6.283, 8.963], [-1.232, 7.57, 9.678], [3.736, 5.068, 9.696], [-1.284, 5.028, 9.717], [1.252, 5.052, 9.722], [1.258, 7.457, 9.746], [-1.222, 2.634, 9.773], [1.313, 2.51, 9.764], [-3.828, 4.958, 9.832], [-2.542, 4.239, 11.429], [0.268, 3.021, 11.472], [1.376, 6.189, 11.501], [4.531, 5.13, 11.561], [-1.68, 7.152, 11.592], [2.405, 4.115, 12.425], [-1.63, 2.089, 12.453], [0.39, 8.168, 12.45], [-0.613, 5.14, 12.456], [-3.638, 6.157, 12.459], [2.91, 5.62, 13.348], [-0.119, 6.652, 13.391], [-4.099, 4.624, 13.401], [-1.128, 3.616, 13.431], [1.876, 2.621, 13.389], [0.892, 4.626, 14.166], [1.899, 7.642, 14.179], [-1.121, 8.659, 14.184], [-2.116, 5.629, 14.203], [-0.125, 1.6, 14.198], [1.9, 2.612, 16.025], [2.901, 5.633, 16.019], [-0.109, 6.641, 16.022], [-1.121, 3.619, 16.032], [-4.142, 4.628, 16.03], [-2.126, 5.636, 16.756], [-1.122, 8.654, 16.753], [0.892, 4.626, 16.755], [-0.118, 1.603, 16.755], [1.9, 7.646, 16.759], [-1.626, 7.143, 17.81], [4.416, 5.133, 17.804], [1.396, 6.137, 17.811], [0.39, 3.115, 17.811], [-2.632, 4.125, 17.814], [-3.642, 6.138, 18.542], [2.403, 4.123, 18.54], [-0.615, 5.13, 18.544], [-1.626, 2.109, 18.544], [0.387, 8.15, 18.54], [-1.628, 7.147, 20.373], [4.415, 5.131, 20.373], [1.399, 6.135, 20.374], [0.39, 3.116, 20.376], [-2.634, 4.123, 20.372], [-3.644, 6.14, 21.121], [2.403, 4.122, 21.123], [-0.616, 5.128, 21.119], [-1.626, 2.111, 21.126], [0.388, 8.151, 21.108], [1.904, 2.613, 22.102], [2.906, 5.635, 22.098], [-0.112, 6.641, 22.085], [-1.128, 3.623, 22.1], [-4.148, 4.624, 22.086]]}}], "notes_on_the_results": {"notes": ["the search could add or remove atoms at the chemical potentials given, as if from a reservoir, and the interface energy includes what that gained; had the two crystals been their only source, with pure elements left over, the same cells would give 3.36 J/m², or less if those elements reacted in turn"]}, "run_times": ["structure search with the learned potential PET-MAD (267 atoms): 2,712 s on 16 vCPUs (AMD EPYC).", "r²SCAN relaxation in our DFT code (267 atoms): 496 s on 16 vCPUs (AMD EPYC).", "r²SCAN single point in our DFT code (267 atoms): 622 s on 16 vCPUs (AMD EPYC)."]}